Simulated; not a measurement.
{"formula": "NaBaTiNbO6", "space_group": "F-43m", "property": "spin–orbit splittings at the band edges", "method": {"name": "r²SCAN with spin–orbit coupling", "program": "dft", "known_error": "In our tests on 11 semiconductors with no atom heavier than tellurium, r²SCAN's split-off energies were typically 5% under the measured ones (in Carrier and Wei, arXiv:cond-mat/0403409), while its gaps are usually too narrow, and its spin splittings have had only one test against measurement (Sakano et al., arXiv:1205.3005)."}, "notes": ["The bands, and so the gap, were made self-consistent with spin–orbit coupling, with no atom moved.", "The remaining notes are on the crystal's structure and ground state.", "The gap in r²SCAN is typically 20 to 30% too narrow, by our tests."], "structure": {"cell": {"a": 7.941}, "sites": [["Na", "4a", 0, 0, 0], ["Ba", "4b", 0.5, 0.5, 0.5], ["Ti", "4c", 0.25, 0.25, 0.25], ["Nb", "4d", 0.75, 0.75, 0.75], ["O", "24g", 0.0012, 0.25, 0.25]], "relaxed_in": "r²SCAN", "starting_structure": "a calculated one from the Materials Project"}, "values": {"r²SCAN_gap_without_the_coupling_eV": 2.08, "r²SCAN_gap_with_the_coupling_eV": 2.05, "valence_top_at": "Γ", "conduction_bottom_at": "Γ", "valence_split_off_energy_eV": 0.017, "valence_spin_splitting_meV": 0, "conduction_split_off_energy_eV": 0.068, "conduction_spin_splitting_meV": 0}, "ground_state": {"method": "r²SCAN", "program": "dft", "energy_above_hull_meV_per_atom": 25, "magnetic_order": "none"}, "notes_on_the_results": {"notes": ["Without the coupling, the valence edge at Γ is a threefold level. With it, the edge there is fourfold, counting spins, and a twofold level lies 17 meV lower, which is the split-off energy.", "Without the coupling, the conduction edge at Γ is a threefold level. With it, the edge there is fourfold, counting spins, and a twofold level lies 68 meV higher, which is the split-off energy.", "Spins at the valence edge: the band's two branches lie within 1 meV of each other. At Γ the level is fourfold, or nearly, so no one linear coefficient describes it.", "Spins at the conduction edge: the band's two branches lie within 1 meV of each other. At Γ the level is fourfold, or nearly, so no one linear coefficient describes it."]}, "run_times": {"this_property": ["r²SCAN+SOC single point with band energies (10 atoms, 4×4×4 k-mesh, with a search for the band edges over many further k-points): 13 s on 16 vCPUs (Intel Xeon)."]}}